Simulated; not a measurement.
{"material": "amorphous Sn₆₄In₁₇Si₁₀W₉ oxide", "nominal_atomic_percent": {"In": 5.66, "O": 66.72, "Si": 3.33, "Sn": 21.3, "W": 3.0}, "how_its_cells_were_made": "The learned potential PET-MAD-S 1.6 cooled 6 melts of about 99 atoms (starting temperature 3100 to 3500 K) at 69 to 77 K/ps, with its pressure corrected to DFT's, to 45% of their starting temperature, and then to 300 K in a few ps. VASP, in r²SCAN+rVV10 without spin, then relaxed each glass's atoms and volume at 0 K. Springs kept the hot anions from pairing. So fast a quench leaves more disorder than a real glass has, and the composition may really crystallise or unmix.", "cell": "Number 5 of 6. One cell's values scatter about the glass's.", "atoms_in_the_cell": {"In": 6, "O": 66, "Si": 3, "Sn": 21, "W": 3}, "structure": {"method": "A learned potential's quench, last relaxed in r²SCAN+rVV10 by our DFT code.", "cubic_cell_side_angstrom": 10.897, "positions_angstrom": {"In": [[8.07, 4.07, 0.83], [3.65, 10.66, 7.71], [0.4, 7.66, 4.52], [6.47, 2.3, 3.54], [7.75, 10.16, 3.34], [10.03, 2.5, 3.2]], "O": [[2.8, 1.48, 8.72], [8.08, 2.85, 2.46], [4.55, 5.74, 3.62], [3.78, 10.63, 3.85], [5.61, 6.12, 8.82], [2.61, 7.72, 3.92], [1.51, 6.21, 5.8], [5.37, 3.3, 5.09], [8.0, 9.57, 5.31], [9.1, 7.29, 4.18], [9.13, 9.67, 1.9], [6.54, 7.08, 5.77], [3.85, 1.34, 6.09], [7.3, 2.36, 8.46], [9.98, 3.86, 4.75], [6.22, 0.4, 2.58], [1.5, 1.44, 4.21], [2.99, 10.01, 9.6], [4.05, 2.03, 2.99], [10.5, 8.45, 6.27], [1.96, 2.77, 10.85], [7.75, 0.21, 10.29], [2.14, 4.46, 8.39], [6.99, 1.29, 5.51], [5.62, 8.97, 9.17], [4.79, 9.25, 6.4], [0.18, 1.52, 9.47], [10.81, 0.91, 1.95], [7.26, 5.35, 3.85], [4.95, 9.1, 1.2], [0.78, 6.94, 8.46], [9.12, 2.7, 10.51], [6.97, 7.88, 2.78], [6.4, 3.39, 10.59], [4.94, 3.43, 8.19], [0.13, 7.9, 1.12], [9.36, 2.09, 7.03], [7.34, 8.29, 0.25], [4.04, 4.55, 10.8], [2.73, 4.95, 2.16], [8.66, 10.56, 7.97], [10.23, 4.19, 8.36], [8.75, 6.01, 1.84], [5.48, 0.67, 8.19], [2.41, 10.89, 1.3], [5.59, 3.87, 2.1], [3.52, 7.7, 8.26], [2.11, 9.61, 6.35], [10.82, 0.11, 6.19], [9.06, 0.79, 4.01], [9.57, 8.03, 9.57], [10.56, 3.88, 1.55], [4.6, 1.16, 0.17], [0.68, 5.97, 3.37], [7.52, 8.06, 7.84], [5.4, 6.61, 1.07], [2.67, 3.76, 4.85], [7.16, 4.3, 6.77], [0.57, 9.46, 3.44], [2.43, 7.54, 10.87], [0.09, 5.47, 10.53], [0.66, 9.71, 8.46], [9.25, 6.09, 6.89], [4.21, 6.05, 6.32], [0.41, 10.12, 0.0], [8.19, 5.34, 9.87]], "Si": [[0.52, 9.71, 6.88], [6.21, 8.02, 1.3], [8.02, 6.58, 3.19]], "Sn": [[9.29, 4.03, 6.54], [4.28, 0.18, 1.92], [4.0, 8.42, 10.19], [10.82, 5.95, 1.57], [7.81, 9.2, 9.44], [8.87, 0.43, 5.97], [3.3, 3.29, 9.37], [5.82, 2.16, 6.82], [2.6, 5.66, 4.15], [1.86, 0.65, 10.35], [3.46, 9.1, 4.95], [9.82, 6.11, 8.88], [2.44, 6.18, 7.55], [6.18, 1.43, 9.96], [5.79, 5.29, 5.22], [0.09, 3.42, 10.37], [8.46, 7.79, 6.1], [9.12, 1.38, 8.96], [5.47, 7.59, 7.49], [6.66, 4.48, 8.85], [0.73, 8.32, 9.98]], "W": [[4.44, 5.07, 1.57], [3.08, 2.03, 4.54], [10.86, 10.04, 1.86]]}}, "density": {"method": "The volume that VASP's r²SCAN+rVV10 gave after the learned potential's quench.", "known_error": "It was 4% from the measured density (root mean square) in 45 oxide glasses and dense films.", "g_per_cm3": 6.25}, "thermal_conductivity": {"method": "Calculated by the harmonic theory of Allen and Feldman, in r²SCAN+rVV10 without spin, by our plane-wave PAW DFT code. That relaxed the cell's atoms again at its volume, to 0.003 eV/Å, and found its force constants by perturbation theory, at 500 eV and Γ. They were interpolated to 4×4×4 wavevectors, with the long-ranged forces of the Born charges. A mode's diffusivity sums its couplings to the others by the heat flux, and we gave that sum's delta function a Gaussian's standard deviation of 1.1 meV, which is four spacings of the lower half of the modes. The modes have Bose–Einstein statistics, and the structure is frozen at every temperature. Anharmonicity, the long free paths of sound waves, any electrons' heat and a film's interfaces are left out.", "known_error": "It usually reads low, and it failed its check on films. For about 55 bulk oxide glasses at room temperature, it gave a median 0.8 of the measured value, and 0.65 to 1.1 for eight in ten. About a quarter of those were measured as diffusivities, which we multiplied by our own heat capacities. For 19 oxide and nitride films the median was 0.8 too, but that range was 0.5 to 1.6, and it predicted the changes between one laboratory's films no better than assuming none. In–Zn and In–Ga–Zn oxides read 0.45 to 0.75, and no oxide of Hf or Zr could be checked. Other temperatures are nearly unchecked, and the cold values can be much lower still, as Si₃N₄'s was at 100 K.", "at_300_k_w_per_m_k": 0.685, "along_x_y_and_z_at_300_k_w_per_m_k": [0.661, 0.702, 0.693], "by_temperature_w_per_m_k": {"100 K": 0.384, "150 K": 0.505, "200 K": 0.587, "250 K": 0.645, "300 K": 0.685, "400 K": 0.736, "500 K": 0.764, "600 K": 0.781}}, "dielectric_response": {"method": "Perturbation theory in r²SCAN+rVV10 by our DFT code, on a shifted 2×2×2 mesh, with the ions' part from the harmonic modes at Γ. One soft mode can dominate that part in a cell.", "known_error": "These weren't themselves checked against measurements. In 356 oxide cells both constants were a median 2% above those of a method in VASP, whose static constant erred by about 25% against measured oxides. That one was 1.6 to 1.8 times too high for five of nine films with much La or Zr, and only 0.4 to 0.6 of the four highest measured constants, those of Nb₂O₅, SrTa₂O₆, LaLuO₃ and a bismuth borate.", "electronic_dielectric_constant": 4.03, "static_dielectric_constant": 13.4, "mean_born_charges_e": {"In": 3.5, "O": -2.01, "Si": 3.53, "Sn": 4.08, "W": 5.18}}, "run_times": ["r²SCAN+rVV10 relaxation, perturbation theory with a field and Allen–Feldman sums in our DFT code (99 atoms): 615 s on 16 vCPUs (AMD EPYC)."]}